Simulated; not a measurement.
{"material": "amorphous Al₆₂Hf₃₈ oxide", "family": "amorphous high-κ oxides", "design": {"base": "Hf", "second": "Al", "second_percent": 62, "third": null, "third_percent": 0, "fourth": null, "fourth_percent": 0, "nitrogen": 0}, "nominal_atomic_percent": {"Al": 23.05, "Hf": 14.13, "O": 62.83}, "method": "One cell of this glass, which learned potentials quenched from the melt and DFT then relaxed. One cell's values scatter about the glass's. Springs kept the hot anions from pairing. So fast a quench leaves more disorder than a real glass has, and the composition may really crystallise or unmix. VASP then calculated the cells in r²SCAN+rVV10 at one k-point, without spin. A cell counts as relaxed if no force is over 0.15 eV/Å. A learned potential proposes how the ions follow a strain or a field, and directions in which it slides are pinned. That can leave one cell's modulus a fifth too high. The moduli are Voigt's averages, an upper bound. Neighbours are counted within 1.32 times the cation's usual distance to its three nearest anions, and their means are over the cations. The mean bond length averages each kind of bond's median. The formation energy is from the elements' crystals and molecules, whose runs had their own cutoff and k-meshes, with no correction. The electrons' responses are plain r²SCAN's. The spectrum is of independent electrons on a finer mesh, with the empty bands raised by HSE06's shift. Tauc's line is fitted where α is 30,000 to 200,000 per cm, and no gap is given where it ends well below the cells' lowest transitions. The index is at 633 nm, from ε∞ in a finite field, with that spectrum's dispersion.", "check_against_measurements": {"summary": "Against measurements on dense films and bulk glasses of oxides and oxynitrides, this method's mean error, and its root-mean-square error in a change, were: density 1% low and 5% (45 cases); Young's modulus 18% low and 21% (29 cases); index 1% high and 3% (34 cases); dielectric constant κ 3% low and 37% (76 cases); Tauc gap 13% low and 23% (31 cases, and 1 with no value). Over amorphous materials of all sorts, they were 1% high and 2% for 50 bond lengths, and 1% high and 13% for 53 coordination numbers. No formation energy or thermal conductivity was compared.", "properties": {"density": {"bar": "met", "least_change_taken_as_resolved": "12%"}, "Young's modulus": {"bar": "missed, with an error in a change of 21% (23% among films), against a bar of 11% and 64% for predicting no change", "least_change_taken_as_resolved": "26%"}, "refractive index": {"bar": "missed, with an error in a change of 4.1% among films, against a bar of 3.5% and 19% for predicting no change", "least_change_taken_as_resolved": "7%"}, "dielectric constant κ": {"bar": "missed, with an error in a change of 37% (45% among films), against a bar of 15% and 90% for predicting no change", "least_change_taken_as_resolved": "57%"}, "Tauc gap": {"bar": "missed, with an error in a change of 23%, against a bar of 9% and 39% for predicting no change", "least_change_taken_as_resolved": "26%"}, "mean bond length": {"bar": "missed, with an error in a change of 2.7% among films, against a bar of 2% and 22% for predicting no change", "least_change_taken_as_resolved": "4%"}, "mean coordination number": {"bar": "missed, with an error in a change of 13% (15% among films), against a bar of 10% and 69% for predicting no change", "least_change_taken_as_resolved": "17%"}}}, "atoms_in_the_cell": {"Al": 24, "Hf": 14, "O": 64}, "density_g_per_cm3": 5.95, "youngs_modulus_gpa": 153.316, "mean_coordination": 5.184, "mean_bond_length_angstrom": 1.939, "formation_energy_ev_per_atom": -3.433, "static_dielectric_constant": 11.288, "refractive_index": 1.851, "tauc_gap_ev": 6.019, "bulk_modulus_gpa": 113.231, "shear_modulus_gpa": 60.155, "electronic_dielectric_constant": 3.355, "hse06_gap_between_levels_at_gamma_ev": 5.6, "failures": [], "structure_from_the_learned_potential": {"cubic_cell_side_angstrom": 10.54, "positions_angstrom": {"Al": [[0.296, 7.5, 3.443], [5.418, 9.855, 1.563], [7.527, 7.767, 0.2], [3.696, 1.056, 9.986], [8.787, 2.848, 3.135], [4.431, 8.276, 4.25], [6.928, 4.485, 6.524], [9.251, 3.135, 8.035], [10.529, 8.089, 7.486], [5.683, 5.563, 3.657], [3.851, 1.397, 6.832], [6.28, 5.554, 9.705], [3.29, 7.62, 7.068], [7.852, 6.806, 7.635], [0.488, 1.555, 0.582], [3.185, 2.5, 4.097], [9.948, 5.905, 9.808], [5.964, 2.684, 8.903], [9.647, 8.772, 1.11], [1.656, 8.044, 9.982], [0.719, 1.647, 3.418], [2.678, 3.618, 10.336], [8.168, 5.183, 1.858], [4.301, 4.33, 6.481]], "Hf": [[4.932, 8.408, 9.444], [0.699, 0.361, 8.333], [4.003, 6.226, 1.329], [7.821, 0.531, 9.496], [6.148, 0.876, 4.141], [5.671, 2.791, 1.413], [6.478, 9.549, 6.776], [0.729, 4.442, 1.925], [8.03, 7.719, 4.562], [9.11, 1.04, 5.658], [2.419, 9.584, 1.942], [1.52, 5.282, 7.843], [9.701, 4.798, 5.254], [1.627, 9.932, 5.309]], "O": [[2.636, 4.922, 0.99], [7.174, 6.001, 0.631], [1.467, 7.28, 7.013], [7.508, 3.474, 2.022], [10.223, 4.422, 8.69], [1.557, 8.761, 3.56], [3.015, 8.366, 8.79], [9.412, 4.606, 3.218], [5.047, 8.137, 7.395], [10.023, 2.655, 4.57], [7.927, 5.918, 5.872], [1.068, 6.224, 2.627], [4.332, 9.549, 2.981], [1.794, 3.193, 3.261], [6.185, 9.924, 8.818], [1.078, 3.164, 0.308], [5.635, 3.449, 7.291], [7.082, 5.282, 8.136], [0.019, 9.67, 6.584], [1.445, 0.756, 1.884], [1.949, 0.892, 9.781], [4.721, 6.385, 9.983], [8.225, 9.562, 0.381], [10.023, 2.152, 2.077], [9.888, 0.943, 9.886], [6.232, 1.487, 10.368], [5.944, 8.355, 0.878], [6.921, 7.469, 9.112], [5.143, 4.683, 2.208], [5.724, 3.93, 10.141], [8.016, 0.325, 7.412], [0.829, 4.606, 6.135], [0.449, 8.993, 8.942], [6.352, 0.634, 2.181], [9.63, 4.952, 0.785], [6.051, 8.282, 4.868], [4.382, 6.778, 3.339], [10.482, 0.266, 4.368], [2.383, 0.926, 4.28], [4.777, 2.278, 3.384], [7.81, 2.537, 8.845], [2.994, 7.904, 0.829], [7.662, 10.163, 4.917], [9.272, 7.346, 0.179], [5.15, 0.496, 5.929], [10.218, 1.797, 7.308], [2.739, 3.931, 8.642], [1.141, 6.375, 9.657], [8.021, 8.25, 6.619], [9.984, 6.929, 4.884], [7.649, 2.099, 4.356], [0.815, 8.941, 0.87], [2.349, 0.436, 6.987], [4.116, 10.165, 0.376], [9.333, 8.306, 2.826], [9.53, 6.784, 8.138], [3.779, 2.434, 0.53], [7.306, 6.224, 3.275], [3.485, 2.88, 5.824], [5.573, 4.834, 5.258], [8.477, 3.564, 6.454], [4.456, 1.567, 8.481], [3.473, 5.798, 6.947], [3.251, 8.596, 5.521]]}}, "structure_relaxed_by_dft": {"cubic_cell_side_angstrom": 10.519, "positions_angstrom": {"Al": [[0.313, 7.469, 3.441], [5.424, 9.84, 1.559], [7.511, 7.746, 0.199], [3.69, 1.052, 9.975], [8.77, 2.842, 3.13], [4.43, 8.266, 4.251], [6.903, 4.473, 6.509], [9.232, 3.124, 8.018], [10.461, 8.08, 7.438], [5.661, 5.553, 3.654], [3.848, 1.384, 6.823], [6.261, 5.54, 9.686], [3.274, 7.621, 7.053], [7.834, 6.784, 7.619], [0.499, 1.544, 0.566], [3.178, 2.498, 4.096], [9.928, 5.892, 9.79], [5.951, 2.673, 8.889], [9.627, 8.763, 1.108], [1.642, 8.038, 9.955], [0.724, 1.644, 3.408], [2.678, 3.616, 10.29], [8.149, 5.175, 1.857], [4.271, 4.318, 6.499]], "Hf": [[4.909, 8.386, 9.438], [0.695, 0.354, 8.312], [3.984, 6.217, 1.334], [7.794, 0.527, 9.475], [6.137, 0.864, 4.133], [5.659, 2.778, 1.418], [6.464, 9.52, 6.768], [0.734, 4.418, 1.9], [8.022, 7.712, 4.55], [9.099, 1.03, 5.647], [2.427, 9.572, 1.944], [1.509, 5.299, 7.82], [9.676, 4.781, 5.244], [1.622, 9.91, 5.3]], "O": [[2.626, 4.907, 0.972], [7.156, 5.986, 0.63], [1.446, 7.288, 6.983], [7.491, 3.467, 2.021], [10.207, 4.411, 8.669], [1.565, 8.734, 3.557], [2.996, 8.36, 8.764], [9.386, 4.603, 3.214], [5.034, 8.113, 7.387], [10.009, 2.651, 4.561], [7.902, 5.908, 5.861], [1.092, 6.209, 2.609], [4.35, 9.545, 2.993], [1.792, 3.191, 3.253], [6.176, 9.893, 8.81], [1.078, 3.156, 0.279], [5.62, 3.435, 7.281], [7.066, 5.261, 8.122], [10.516, 9.671, 6.555], [1.449, 0.761, 1.877], [1.945, 0.88, 9.767], [4.701, 6.366, 9.962], [8.197, 9.541, 0.387], [10.015, 2.164, 2.064], [9.866, 0.931, 9.864], [6.212, 1.475, 10.353], [5.927, 8.327, 0.885], [6.905, 7.448, 9.088], [5.118, 4.672, 2.207], [5.709, 3.919, 10.125], [7.989, 0.33, 7.388], [0.834, 4.602, 6.113], [0.427, 8.965, 8.907], [6.358, 0.641, 2.176], [9.609, 4.942, 0.78], [6.046, 8.249, 4.885], [4.369, 6.773, 3.34], [10.468, 0.27, 4.343], [2.39, 0.917, 4.264], [4.771, 2.266, 3.38], [7.794, 2.523, 8.826], [2.989, 7.903, 0.814], [7.652, 10.123, 4.893], [9.255, 7.336, 0.177], [5.148, 0.488, 5.926], [10.202, 1.795, 7.287], [2.754, 3.938, 8.594], [1.142, 6.362, 9.64], [8.044, 8.24, 6.62], [9.971, 6.913, 4.884], [7.636, 2.091, 4.347], [0.816, 8.943, 0.861], [2.347, 0.428, 6.976], [4.11, 10.147, 0.391], [9.322, 8.28, 2.823], [9.514, 6.751, 8.124], [3.766, 2.434, 0.533], [7.284, 6.214, 3.268], [3.472, 2.865, 5.826], [5.546, 4.823, 5.257], [8.452, 3.547, 6.439], [4.447, 1.557, 8.471], [3.46, 5.808, 6.928], [3.254, 8.595, 5.513]]}}, "run_times": ["melt and quench on the learned potential PET-MAD-S 1.6 (with VASP's single points, to correct its pressure), 2 runs (97 atoms): 5,755 to 5,774 s each on 4 vCPUs (Intel Xeon).", "r²SCAN+rVV10 relaxation in VASP, 6 runs (97 to 102 atoms): 198 to 741 s each on 16 vCPUs (AMD EPYC, Intel Xeon).", "r²SCAN response to a field in VASP, 4 runs (97 to 102 atoms): 584 to 1,551 s each on 16 vCPUs (AMD EPYC, Intel Xeon).", "r²SCAN+rVV10 force constants in VASP, 4 runs (97 to 102 atoms): 416 to 525 s each on 16 vCPUs (AMD EPYC, Intel Xeon).", "r²SCAN+rVV10 elastic constants in VASP, 6 runs (97 to 102 atoms): 603 to 1,373 s each on 16 vCPUs (AMD EPYC, Intel Xeon).", "HSE06 levels in VASP, 4 runs (97 to 102 atoms): 119 to 205 s each on 16 vCPUs (AMD EPYC).", "r²SCAN optical spectrum in VASP, 4 runs (97 to 102 atoms): 352 to 506 s each on 16 vCPUs (AMD EPYC, Intel Xeon).", "melt and quench on the learned potential PET-MAD-S 1.6, 4 runs (97 to 102 atoms): 4,999 to 9,044 s each on 4 vCPUs (AMD EPYC)."]}